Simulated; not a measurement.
{"formula": "Fe4CoIr", "space_group": "C2/m", "property": "magnetic ground state among collinear orders", "method": {"name": "r²SCAN", "program": "dft", "known_error": "On metals of V to Ni other than oxides and halides in our tests, it told rightly whether a magnet has a net moment or is an antiferromagnet in 82 of 96, made strong magnets' net moments 14% too large on average, and gave moments to 13 of 22 that have no magnetic order. Its competing phases and elements may have used any of our builds. Put on one zero, their energies agreed within 0.13 meV per atom in nine of ten, but about one magnetic run in fifty ended in another state."}, "notes": ["The moments are spins alone, and a site's is that within a sphere whose radius is about 0.4 of its atom's shortest bond.", "A label such as Fe1 counts that element's sites, in the structure's order.", "The values with spin–orbit coupling rest on a further run, with no atom moved and the spins started along c. All the others leave it out.", "Moments that are too large can reverse the polarisation's sign, as they do in iron.", "r²SCAN puts the magnetic metals Cr, Fe and Co too low in energy beside many of their compounds, so one that has been made can seem unstable, most of all where that element is among its competing phases.", "In our tests r²SCAN made most magnetic metals' net moments too large, a few by over half. A weak moment can be several times too large, and even a large one may not be real.", "The magnetic orders were compared without spin–orbit coupling, which is strong on Ir, and can change which is lowest."], "caution": "Some of these results are doubtful; see the notes after them.", "values": {"magnetic_order": "ferromagnetic", "kind_of_order_is_decided_in_this_method": true, "net_moment_μB_per_formula_unit": 14.35, "magnetisation_T": 2.27, "site_moments_μB": {"Fe1": 3.07, "Fe2": 3.0, "Co": 2.01, "Ir": 0.82}, "spin_polarisation_at_fermi_level_percent": -42, "with_spin_orbit": {"sizes_of_spin_moments_μB": {"Fe": 3.04, "Co": 2.02, "Ir": 0.81}, "net_spin_moment_μB_per_formula_unit": 14.39}, "without_it_on_the_same_k_points": {"sizes_of_spin_moments_μB": {"Fe": 3.05, "Co": 2.02, "Ir": 0.83}, "net_spin_moment_μB_per_formula_unit": 14.45}, "list_of_orders": [{"order": "parallel spins", "energy_meV_per_magnetic_atom": 0}, {"order": "spins opposed in none of the Fe2–Fe2 pairs at 2.47 Å, none of the Co–Fe2 pairs at 2.48 Å and all of the Fe1–Fe1 pairs at 2.57 Å", "energy_meV_per_magnetic_atom": 111}, {"order": "spins opposed in all of the Fe2–Fe2 pairs at 2.47 Å, all of the Co–Fe2 pairs at 2.48 Å and none of the Fe1–Fe1 pairs at 2.57 Å (1.5 μB on Co)", "energy_meV_per_magnetic_atom": 312}]}, "structure": {"cell": {"a": 9.274, "b": 2.893, "c": 5.783, "beta": 107.93}, "sites": [["Fe", "4i", 0.3311, 0, 0.6755], ["Fe", "4i", 0.3339, 0, 0.1578], ["Co", "2a", 0, 0, 0], ["Ir", "2c", 0, 0, 0.5]], "relaxed_in": "r²SCAN", "starting_structure": "a calculated one from the Alexandria database"}, "ground_state": {"method": "r²SCAN", "program": "dft", "energy_above_hull_meV_per_atom": 13}, "notes_on_the_results": {"notes": ["By their coarse meshes of k-points, the list's energies can be several meV off.", "The polarisation is averaged over about 0.1 eV, and is negative since it favours the minority spin.", "This is the lowest state found from 29 collinear starts. The list's distances and energies, per Fe or Co atom, are from rougher runs with fewer k-points, on the structure relaxed from parallel spins. With the two compared states relaxed and with the full k-points, the best other state lies 107 meV per Fe or Co atom higher. The list leaves out further states, from +313 up."]}}